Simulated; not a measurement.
{"formula": "Ca5Au2Cd", "space_group": "I4/mcm", "property": "Bader charges", "method": {"name": "r²SCAN, with Bader's analysis of the density", "program": "our DFT code", "known_error": "In our tests on over 100 crystals, our DFT code's and VASP's mean charges of an element differed by 0.01 e in the median, and by about 0.3 e at most, in perchlorates, where our DFT code's match a calculation with all the electrons."}, "notes": ["A Bader charge is not an oxidation state: in a salt it's usually smaller, and in an alloy it also counts how the atoms share the space.", "Our own script averages the atoms' charges, and gives any maximum of the density on a bond between two like atoms of a non-metal or metalloid to those atoms.", "Electrons between the atoms, as in an electride, count as an atom's unless the density has a maximum there.", "The values leave out spin–orbit coupling."], "structure": {"cell": {"a": 8.039, "c": 14.533}, "sites": [["Ca", "4c", 0, 0, 0], ["Ca", "16l", 0.1655, 0.6655, 0.1393], ["Au", "8h", 0.3694, 0.8694, 0], ["Cd", "4a", 0, 0, 0.25]], "relaxed_in": "r²SCAN", "starting_structure": "a calculated one from the Materials Cloud three-dimensional crystals database, as copied in the data set Massive Atomic Diversity"}, "values": {"mean_charges_e": {"Ca": 1.28, "Au": -1.95, "Cd": -2.5}, "mean_basin_volumes_Å3": {"Ca": 17.5, "Au": 42.0, "Cd": 63.1}}, "ground_state": {"method": "r²SCAN", "program": "our DFT code", "energy_above_hull_meV_per_atom": 0, "magnetic_order": "none"}, "run_times": {"this_property": ["Our DFT code, r²SCAN single point with Bader charges (16 atoms, 200 k-points): 47 s on 4 vCPUs (AMD EPYC)."]}}